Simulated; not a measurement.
{"formula": "C16H12FNO2S", "space_group": "P-1", "property": "relaxed structure and formation energy", "method": {"name": "r²SCAN+rVV10", "program": "dft", "known_error": "On molecular and organic crystals with hydrogen in our tests, none with a Hubbard U, it put 14 formation energies 0.1 eV per atom below their measured enthalpies, and made volumes 5% too small, on average. Its competing phases and elements may have used any of our builds. Put on one zero, their energies agreed within 0.13 meV per atom in nine of ten, but about one magnetic run in fifty ended in another state."}, "notes": ["The hull is built from a list of measured and predicted phases of these elements, in the same method. Most of those were relaxed by a learned potential and then loosely by DFT, which in a few left the potential's cell as it was.", "The formation energy leaves out zero-point energy, which matters with so much hydrogen.", "The cohesive energy is relative to free atoms, and not to free molecules.", "An organic compound can lie far above the hull and still keep, since its bonds change only over high barriers.", "The groups are judged by their atoms' distances, and leave out bonds to metals.", "A label such as C1 counts that element's sites, in the structure's order.", "The formation energy is relative to graphite, H₂ molecules, O₂ molecules, N₂ molecules, orthorhombic S₈ and F₂ molecules.", "Our list of phases has no other structure of this formula, so none was compared.", "In a crystal of molecules, the gap in r²SCAN+rVV10 was typically 35 to 45% narrower than by G₀W₀ in our tests."], "values": {"formation_energy_eV_per_atom": -0.127, "energy_above_hull_meV_per_atom": 281, "cohesive_energy_eV_per_atom": 5.15, "band_gap_eV": 3.5, "gap_is_direct": false, "least_direct_gap_eV": 3.52, "density_g_per_cm3": 1.56, "volume_Å3_per_atom": 9.73, "magnetic_order": "none", "covalent_groups_of_non_metals_per_formula_unit": {"C16H12FNO2S": 1}, "dimensions_of_bonding": 0, "is_polar": false, "nearest_neighbours_Å": {"C–H": 1.08, "C–N": 1.16, "C–C": 1.39, "O–S": 1.42, "S–F": 1.59}, "neighbours": {"C1 and C3": "1 H at 1.08 to 1.09 Å and 3 C at 1.43 to 1.52 Å", "C2, C6, C7, C10, C12, C13, C14, C15 and C16": "1 H at 1.08 Å and 2 C at 1.39 to 1.40 Å (C–C–C 119 to 121°)", "C4": "1 N at 1.16 Å and 1 C at 1.43 Å (N–C–C 178°)", "C5, C9 and C11": "3 C at 1.39 to 1.49 Å", "C8": "1 H at 1.08 Å, 2 C at 1.50 and 1.51 Å (C–C–C 61°) and 1 S at 1.74 Å", "H1, H2, H3, H4, H5, H6, H7, H8, H9, H10, H11 and H12": "1 C at 1.08 to 1.09 Å", "O1 and O2": "1 S at 1.42 Å", "N": "1 C at 1.16 Å", "S": "2 O at 1.42 Å (122° apart), 1 F at 1.59 Å and 1 C at 1.74 Å", "F": "1 S at 1.59 Å"}, "lowest_mixture_of_other_formulas": [{"formula": "C", "share_of_atoms": 0.455}, {"formula": "H2O", "space_group": "R-3", "share_of_atoms": 0.182, "formation_energy_eV_per_atom": -1.067, "structure_is_from": "the Materials Project"}, {"formula": "NH4F", "space_group": "P-43m", "share_of_atoms": 0.182, "formation_energy_eV_per_atom": -0.962, "structure_is_from": "our own calculations"}, {"formula": "CH4", "space_group": "I-43m", "share_of_atoms": 0.151, "formation_energy_eV_per_atom": -0.258, "structure_is_from": "the Materials Project"}, {"formula": "S", "share_of_atoms": 0.03}], "energy_above_that_mixture_meV_per_atom": 281}, "structure": {"cell": {"a": 6.202, "b": 7.443, "c": 14.85, "alpha": 95.99, "beta": 100.02, "gamma": 105.55}, "sites": [["C", "2i", 0.0056, 0.3412, 0.186], ["C", "2i", 0.0188, 0.7701, 0.5724], ["C", "2i", 0.0134, 0.2087, 0.1023], ["C", "2i", 0.0823, 0.0432, 0.1145], ["C", "2i", 0.0736, 0.307, 0.2824], ["C", "2i", 0.0873, 0.7466, 0.6632], ["C", "2i", 0.1605, 0.2737, 0.631], ["C", "2i", 0.2128, 0.7847, 0.8748], ["C", "2i", 0.2119, 0.2583, 0.4672], ["C", "2i", 0.2333, 0.2588, 0.7231], ["C", "2i", 0.2848, 0.2375, 0.5645], ["C", "2i", 0.3042, 0.3356, 0.321], ["C", "2i", 0.372, 0.3111, 0.4117], ["C", "2i", 0.4326, 0.2089, 0.751], ["C", "2i", 0.444, 0.8301, 0.3145], ["C", "2i", 0.4825, 0.184, 0.5934], ["H", "2i", 0.0541, 0.4874, 0.1746], ["H", "2i", 0.0616, 0.2741, 0.044], ["H", "2i", 0.0092, 0.3191, 0.6111], ["H", "2i", 0.1475, 0.8167, 0.5323], ["H", "2i", 0.1355, 0.2872, 0.7739], ["H", "2i", 0.2679, 0.7715, 0.6919], ["H", "2i", 0.3136, 0.9052, 0.8502], ["H", "2i", 0.2912, 0.8729, 0.2936], ["H", "2i", 0.4321, 0.3828, 0.2805], ["H", "2i", 0.4214, 0.8491, 0.4571], ["H", "2i", 0.447, 0.6594, 0.5592], ["H", "2i", 0.4934, 0.2025, 0.8232], ["O", "2i", 0.2394, 0.5269, 0.9786], ["O", "2i", 0.4366, 0.1777, 0.9878], ["N", "2i", 0.1443, 0.9118, 0.1239], ["S", "2i", 0.3804, 0.6846, 0.9491], ["F", "2i", 0.4948, 0.6004, 0.8739]], "relaxed_in": "r²SCAN+rVV10", "before_relaxation": {"source": "a measured one from the Crystallography Open Database", "space_group": "P-1", "cell": {"a": 6.43, "b": 7.75, "c": 14.974, "alpha": 95.35, "beta": 100.87, "gamma": 105.8}, "sites": [["C", "2i", 0.0029, 0.3389, 0.1862], ["C", "2i", 0.0049, 0.7702, 0.573], ["C", "2i", 0.0094, 0.2146, 0.1038], ["C", "2i", 0.0743, 0.0539, 0.1164], ["C", "2i", 0.0749, 0.3058, 0.2823], ["C", "2i", 0.0752, 0.7484, 0.6634], ["C", "2i", 0.1815, 0.2735, 0.6304], ["C", "2i", 0.2075, 0.7801, 0.8739], ["C", "2i", 0.2168, 0.2579, 0.4658], ["C", "2i", 0.2544, 0.2577, 0.7209], ["C", "2i", 0.2924, 0.2382, 0.5628], ["C", "2i", 0.2957, 0.3347, 0.321], ["C", "2i", 0.3654, 0.3122, 0.4092], ["C", "2i", 0.4416, 0.207, 0.7462], ["C", "2i", 0.4437, 0.8289, 0.3183], ["C", "2i", 0.483, 0.1853, 0.5911], ["H", "2i", 0.0358, 0.4673, 0.1789], ["H", "2i", 0.0473, 0.2725, 0.0511], ["H", "2i", 0.0541, 0.3089, 0.6139], ["H", "2i", 0.1092, 0.8047, 0.5376], ["H", "2i", 0.1764, 0.2815, 0.7646], ["H", "2i", 0.2258, 0.7707, 0.6879], ["H", "2i", 0.2866, 0.8847, 0.8488], ["H", "2i", 0.3158, 0.8629, 0.3007], ["H", "2i", 0.3998, 0.3706, 0.2856], ["H", "2i", 0.4389, 0.8407, 0.4521], ["H", "2i", 0.4838, 0.6666, 0.5672], ["H", "2i", 0.4917, 0.1967, 0.8073], ["O", "2i", 0.2395, 0.5365, 0.9768], ["O", "2i", 0.4616, 0.1829, 0.9881], ["N", "2i", 0.1313, 0.9291, 0.1255], ["S", "2i", 0.3708, 0.6825, 0.9471], ["F", "2i", 0.488, 0.6117, 0.8784]]}}, "measured": ["Measured at 298 K: a = 6.430 Å, b = 7.750 Å, c = 14.974 Å, α = 95.35°, β = 100.87° and γ = 105.80° (Zhang et al., Organic & biomolecular chemistry, 2021; COD 7158124). The relaxed volume is 7.9% smaller. In the measured cell, the relaxed fractional coordinates put every atom but H within 0.18 Å of its measured place, and every H within 0.34 Å. A measured place of H is often rough, above all where it was found with X-rays, which hardly see H and put it too near the atom that it is bonded to. One S atom's nearest F in the measured crystal lies at 1.53 Å, and in the relaxed one those two lie 1.58 Å apart. Either the calculation or the measurement may be at fault, since published coordinates are often much less sure than the cell."], "notes_on_the_results": {"notes": ["DFT reaches this structure both by itself and after a learned potential has taken the relaxation's first steps. No distortion of lower symmetry was looked for, except any that an order of spins or orbitals brings, so the crystal may be unstable against one.", "Its volume ends 8% smaller than in the measured structure from which it began. The calculation leaves out thermal and zero-point expansion.", "The strongest bonds, judged by their lengths, form separate C₁₆H₁₂O₂NSF groups, and the shortest contact between those is H–H at 2.17 Å. Between atoms other than H it is O–F at 2.90 Å.", "The NH₄F in the mixture lies 11 meV per atom below a measured form, which is in space group P6_3mc (COD 2107259).", "No moments survive from a start with parallel spins.", "The band gap is indirect, from the zone-boundary point k = (0.5, −0.5, 0) to the zone-boundary point k = (0, 0.5, −0.5). The least direct gap lies at the zone-boundary point k = (0, 0.5, −0.5). Here k is in the reciprocal axes of the conventional cell."]}, "run_times": {"relaxation_and_ground_state": ["The learned potential PET-MAD, first guess at the structure, which DFT may not use (66 atoms): 40 s on 4 vCPUs (Intel Xeon).", "r²SCAN+rVV10 single point, 2 runs (66 atoms, 18 k-points, spin-polarised): 24 to 37 s each on 16 vCPUs (Intel Xeon).", "r²SCAN+rVV10 relaxation, 5 runs (66 atoms): from 14 s (12 k-points, 3 steps) to 55 s (18 k-points, 15 steps) on 16 vCPUs (Intel Xeon), summing to 2.7 min.", "r²SCAN+rVV10 single point with band energies, 2 runs (66 atoms, 16 k-points): 32 s (bands at 60 k-points) and 34 s (bands at 71 k-points) on 16 vCPUs (Intel Xeon).", "Together these used 80 vCPU-minutes."]}}